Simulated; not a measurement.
{"formula": "La4Au2O9", "space_group": "Pbcn", "property": "refractive index and optical absorption", "method": {"name": "r²SCAN by independent particles, moved to HSE06's gap, without excitons, local fields, phonons or spin–orbit coupling", "program": "dft", "known_error": "In our tests on 54 crystals with direct gaps over 1.2 eV, it missed the refractive index measured below the gap by 3% on average, while Abbe numbers were about a quarter too high, and absorption near the edge was often only half the measured."}, "notes": ["If p, d or f levels of Au form a band edge, spin–orbit coupling mixes them, which can brighten a weak or forbidden transition, though not one that parity forbids, and can shrink the spread between polarisations. r²SCAN misplaces the f levels of La, so the transitions from or to them are unreliable.", "If this gap lies between the filled and the empty d levels of Au, excitations within that shell can absorb light far below it.", "The onsets share the error of HSE06's gap. In our one test on a compound with trivalent Cu, Ag or Au, the mixed-valent AgO, HSE06's gap was a few tenths of an eV narrower than the measured one, though it often overstates other metals' gaps between d levels.", "The remaining notes are on the crystal's structure and ground state.", "In our tests on compounds of Rh, Ir, Pd, Pt or Au with oxygen or a halogen, the gap in r²SCAN was typically 30 to 50% narrower than HSE06's, which may itself be too wide."], "values": {"refractive_index_at_long_wavelengths": 2.15, "electronic_permittivity": 4.62, "refractive_index_at_589_nm": 2.21, "refractive_index_at_589_nm_by_polarisation": {"along a": 2.29, "along b": 2.06, "along c": 2.28}, "birefringence_at_long_wavelengths": 0.196, "birefringence_at_589_nm": 0.229, "abbe_number": 25, "onset_of_direct_absorption_at_1_per_μm_eV": 3.93, "onset_above_band_gap_eV": 0.25, "onset_of_direct_absorption_at_10_per_μm_eV": 4.33, "direct_absorption_at_589_nm_per_μm": 0, "efficiency_of_an_ideal_solar_cell_0.5_μm_thick_by_direct_absorption_percent": 0.1}, "structure": {"cell": {"a": 12.121, "b": 6.342, "c": 12.123}, "sites": [["La", "8d", 0.0111, 0.243, 0.089], ["La", "8d", 0.1598, 0.1989, 0.7641], ["Au", "8d", 0.229, 0.4217, 0.511], ["O", "4c", 0, 0.0228, 0.25], ["O", "8d", 0.0799, 0.391, 0.5859], ["O", "8d", 0.1181, 0.0554, 0.9475], ["O", "8d", 0.1643, 0.4436, 0.356], ["O", "8d", 0.1991, 0.1189, 0.1566]], "relaxed_in": "r²SCAN", "starting_structure": "a measured one from the Crystallography Open Database"}, "ground_state": {"method": "r²SCAN", "program": "dft", "energy_above_hull_meV_per_atom": 7, "magnetic_order": "none"}, "notes_on_the_results": {"notes": ["Every transition is moved up by 1.25 eV, which makes the least direct gap 3.68 eV, as in HSE06. That is also its band gap.", "The transition across r²SCAN's least direct gap, at Γ, is forbidden or nearly so: its Kane energy 2|p|²/m is under 0.01 eV. The first transition at that point whose mean Kane energy is 1 eV or more lies 1.60 eV higher.", "Some polarisation reaches 1 per μm at 3.91 eV, and at 4.01 eV all of them do, a spread of 0.11 eV. By axis, it is first reached at 3.91 eV along a, 4.01 eV along b and 3.93 eV along c.", "Up to 11 eV, the mean ε₂, smoothed by 0.1 eV, has peaks of 3.1 at 5.5 eV and 8.3 at 7.0 eV.", "In hindsight, the test on AgO probably shows no error of HSE06's."]}, "run_times": {"this_property": ["HSE06 single point with band energies (60 atoms, 4 k-points, bands at 8 k-points): 99 s on 32 vCPUs (AMD EPYC).", "r²SCAN single point with independent-particle optics, 2 runs (60 atoms, 24 k-points): 60 s (1 k-point for the optics, 279 empty bands) and 29 min (384 empty bands, k·p interpolation between the k-points) on 16 vCPUs (AMD EPYC).", "Together these used 8.8 vCPU-hours."]}}